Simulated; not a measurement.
{"formula": "Cs2SnS2", "space_group": "P2_1/c", "property": "orbital make-up of the electronic states", "method": {"name": "r²SCAN+rVV10, with Löwdin's projections of the states", "program": "our DFT code", "known_error": "In our tests on 61 crystals, our DFT code and VASP agreed within 0.05 eV on a centre and 1 point on a share nine times in ten, but another choice of orbitals often changes a share by 10 to 60% of itself, and typically moves a centre by 0.1 eV, or by 0.3 for an early metal's d and 0.7 for a metal's p."}, "notes": ["Our DFT code projects the states on free atoms' orbitals, made orthogonal by Löwdin's method, and our own script averages over energy, so counts and shares are approximate.", "A shell's centre is the mean energy of the middle 80% of its filled states, over all its element's atoms, and its marks are the means around their 10% and 90% points. Its count includes its share of the bonds, so a formally empty shell has one too.", "Energies are from the valence-band top, and states are counted down to −17 eV. A shell may have gaps between its marks, so its centre is a mean and needn't be a level. Weight in a distant band can pull a mark far out, and the centre too.", "The shares of the highest filled and the lowest empty state are means over any states that are degenerate with them. Those within 0.3 eV can differ, since a flatter band nearby can outweigh that state.", "The rest of the states lies in shells that aren't named, such as most elements' outer s, or in no orbital, as between the atoms. Most metals' empty p shells aren't projected on, so their neighbours' counts and shares take in part of that weight.", "The empty d shell of Cs isn't projected on, so the other atoms' shares take in part of that weight.", "These states are calculated without spin–orbit coupling, which would split Cs 5p and Sn 5p.", "The remaining notes are on the crystal's structure and ground state.", "The gap in r²SCAN+rVV10 is typically 20 to 30% too narrow, by our tests."], "values": {"filled_shells": {"Cs 5p": {"electrons_per_atom": 5.9, "centre_eV": -8.81, "lower_mark_eV": -9.3, "upper_mark_eV": -8.5}, "Sn 5s": {"electrons_per_atom": 1.6, "centre_eV": -5.89, "lower_mark_eV": -11.2, "upper_mark_eV": -0.8}, "Sn 5p": {"electrons_per_atom": 2.1, "centre_eV": null, "lower_mark_eV": null, "upper_mark_eV": -0.6}, "S 3p": {"electrons_per_atom": 5.0, "centre_eV": -1.93, "lower_mark_eV": -4.5, "upper_mark_eV": -0.8}}, "shares_within_0.3_eV_of_the_valence_band_top_percent": {"S 3p": 58, "Sn 5p": 21, "Sn 5s": 14, "the rest": 7}, "shares_within_0.3_eV_of_the_conduction_band_bottom_percent": {"Sn 5p": 59, "S 3p": 11, "Sn 5s": 1, "the rest": 29}, "shares_of_the_highest_filled_state_percent": {"S 3p": 55, "Sn 5p": 23, "Sn 5s": 16, "the rest": 6}, "shares_of_the_lowest_empty_state_percent": {"Sn 5p": 59, "S 3p": 9, "the rest": 32}}, "structure": {"cell": {"a": 9.967, "b": 8.734, "c": 9.061, "beta": 110.79}, "sites": [["Cs", "4e", 0.0553, 0.2127, 0.0373], ["Cs", "4e", 0.3148, 0.6266, 0.9736], ["Sn", "4e", 0.3514, 0.1222, 0.9017], ["S", "4e", 0.1416, 0.544, 0.2562], ["S", "4e", 0.4393, 0.5167, 0.6683]], "relaxed_in": "r²SCAN+rVV10", "starting_structure": "a calculated one from the Alexandria database"}, "ground_state": {"method": "r²SCAN+rVV10", "program": "our DFT code", "energy_above_hull_meV_per_atom": 75, "magnetic_order": "none"}, "notes_on_the_results": {"notes": ["Part of Sn 5p lies far down, among the s bands, which pull its lower mark down to −12.0 eV, and can pull its centre too, which comes out at −3.57 eV, so neither is given as a value.", "The highest energy at which Cs 5p holds most of the states is −8.35 eV, and the next band begins 1.60 eV above that."]}, "run_times": {"this_property": ["Our DFT code, r²SCAN+rVV10 single point with density of states (20 atoms, 3×3×3 k-mesh, 294-point k-mesh for the density of states): 2.0 min on 16 vCPUs (Intel Xeon)."]}}